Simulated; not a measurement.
{"material": "amorphous SiO₂/largely crystalline HfO₂ with an oxide layer of 50% Mg and 50% Th", "family": "dipole layers between amorphous silica and largely crystalline hafnia", "design": {"dopant": "Th", "codopant": "Mg", "share": 50}, "added_cations_1e14_per_cm2": {"Mg": 3.63, "Th": 3.63}, "method": "Learned potentials made this structure. NEP89 quenched the two films, and PET-MAD relaxed them, and then, with every mass set to 25 u, melted the middle of the stack at 5000 K, held it at 3200 K for 4.5 ps, cooled it to 1400 K in 9 ps and then to 100 K, and relaxed it. r²SCAN at 500 eV (PAW, Γ point, dipole correction) then relaxed it for up to 12 steps, towards 0.12 eV/Å. Atoms tagged 0 stayed where the potentials put them, and those tagged 2 moved as one body. The undoped stacks' and crystalline oxides' values were calculated beforehand in the DFT code, with the same PAW files. A threshold shift is the vacuum step of a blank, which is the same stack with a layer of HfO₂, less this stack's.", "check_against_measurements": "This method missed its check: for six elements, differences between mean shifts were 0.32 V off, where 0.25 was allowed and predicting no change gives 0.44. That supports a large change's direction, and not its size. The other quantities are unchecked. No measured shift was compared for Th.", "limits": "There is no silicon channel, gate metal or fixed charge, and the layer was put at the interface by hand. The potentials have no explicit long-range electrostatics. PET-MAD's energies favour large dipoles more than r²SCAN's do, so it probably exaggerates differences between layers. The slab's free faces can set its gap. The melt's height is fixed by an assumed volume for each oxide, which the added thickness mostly repeats.", "note": "This is one small glass. Its step scatters from glass to glass by 0.6 to 1.2 V, depending on the layer, so only the mean of many is a prediction. A state's shares are as the DFT code divides it among the atoms, and another division would give other shares.", "zero_of_the_shifts": "The blank only adds HfO₂ to HfO₂, which should shift nothing, yet its vacuum step lies 0.26 ± 0.05 V from that of the stack with no layer, for an unknown cause. So the zero of these shifts is unsure by about that much, and those from the blank were mostly more negative than the measured ones.", "threshold_shift_of_all_cells_V": {"mean": -0.279, "standard_error": 0.066, "cells": 128, "mean_from_the_stack_with_no_layer": -0.014}, "r2SCAN": {"vacuum_step_hafnia_less_silica_eV": -0.525, "slab_gap_eV": 3.974, "highest_filled_state_shares": {"O": 0.95, "Si": 0.0, "Hf": 0.05, "Mg": 0.0, "Th": 0.0}, "lowest_empty_state_shares": {"O": 0.56, "Si": 0.2, "Hf": 0.04, "Mg": 0.11, "Th": 0.09}, "threshold_shift_V": -1.115, "largest_force_left_eV_per_angstrom": 0.094, "dopants": {"Mg": {"effective_coordination_number": 3.69, "oxygen_bond_angstrom": 2.002, "share_of_its_oxygens_on_Si": 0.75, "share_of_its_oxygens_on_Hf": 0.25}, "Th": {"effective_coordination_number": 5.12, "oxygen_bond_angstrom": 2.295, "share_of_its_oxygens_on_Si": 0.45, "share_of_its_oxygens_on_Hf": 0.65}}, "Si_O_Si_bridges": 40, "oxygens_on_one_Si": 16, "O_O_bonds": 0}, "HSE06_on_that_structure": {"vacuum_step_hafnia_less_silica_eV": -0.6, "slab_gap_eV": 5.043}, "structure_from_the_learned_potentials": {"cell_angstrom": [10.5, 10.5, 29.0], "elements": "O O Si O Si O Si O O O O Si O Si O O Si O O O O O O Si O O O O Si O O O Si Si Si O O Si O O Si O Si O O Si Si O O Si O Si Si O Si Si O O O O O O O O O O O Si O O Si Si O O Hf Hf O O O Hf Hf O O O O Hf Hf O Hf O Hf Hf O O O O O O O Hf Hf O O O O O O O O O Hf Hf O O O Hf Hf O O Hf O Hf O O O O Hf O Hf Hf O Hf Hf O O O O O Hf O Hf O O O Mg O Th Th O O O O Mg O Th O O O O Mg O O Mg Th", "tags": "00001100111011010101000000110000100001011011001110101111010001100100101011122122111212212221211121221111211112211212122221222111222112221212122111111111111111111111", "positions_angstrom": [[2.664, 7.051, 7.542], [5.564, 3.476, 8.013], [6.219, 0.589, 7.043], [2.446, 10.055, 8.953], [4.756, 4.015, 11.876], [5.039, 9.934, 12.382], [6.163, 3.412, 6.512], [1.375, 8.033, 5.509], [7.513, 8.959, 12.651], [7.247, 6.76, 10.425], [10.317, 7.047, 12.377], [8.824, 4.387, 7.33], [3.423, 5.078, 11.822], [2.36, 0.73, 15.04], [7.292, 1.156, 8.155], [10.243, 3.492, 15.032], [5.41, 6.345, 6.019], [3.949, 7.01, 9.958], [6.736, 7.254, 5.71], [9.698, 0.018, 9.422], [0.376, 8.959, 7.76], [8.032, 5.595, 8.01], [9.531, 3.603, 8.571], [0.558, 3.048, 8.593], [3.46, 4.846, 8.591], [6.916, 9.828, 6.308], [3.966, 0.431, 15.109], [8.432, 1.925, 10.626], [0.179, 8.973, 6.162], [4.008, 6.889, 5.325], [3.392, 2.081, 8.613], [5.607, 4.732, 5.695], [8.717, 3.817, 14.597], [7.649, 8.38, 6.5], [3.836, 6.4, 8.468], [9.908, 4.815, 6.19], [5.872, 1.86, 6.046], [0.249, 7.258, 10.827], [5.21, 6.528, 7.618], [0.79, 8.759, 10.443], [8.439, 1.805, 12.25], [7.77, 8.082, 8.111], [3.04, 6.599, 11.231], [1.805, 5.084, 14.399], [9.162, 8.438, 5.863], [3.307, 0.58, 7.991], [8.131, 6.823, 9.089], [9.551, 0.781, 12.847], [8.449, 3.228, 13.058], [0.934, 4.253, 6.084], [7.639, 3.145, 15.589], [4.21, 3.451, 8.877], [8.148, 0.683, 9.544], [2.123, 2.375, 15.114], [0.7, 9.725, 9.12], [6.545, 10.074, 11.936], [0.987, 2.714, 5.463], [4.702, 3.373, 10.406], [1.383, 4.032, 7.614], [1.86, 5.415, 5.451], [4.829, 0.07, 7.739], [1.088, 2.904, 10.082], [7.091, 10.233, 10.388], [2.594, 0.757, 6.536], [7.766, 3.491, 6.531], [7.003, 1.073, 12.638], [0.278, 0.039, 5.655], [2.464, 6.873, 5.922], [2.86, 7.666, 12.351], [0.528, 1.597, 7.844], [1.23, 3.528, 14.376], [1.073, 1.298, 6.314], [6.34, 5.138, 18.892], [9.86, 3.584, 20.04], [8.386, 5.036, 19.574], [2.432, 8.755, 23.254], [0.962, 8.758, 21.861], [9.673, 6.86, 9.689], [8.933, 8.766, 21.654], [2.434, 1.753, 23.254], [8.889, 8.726, 19.532], [10.2, 10.381, 20.011], [4.741, 7.099, 19.883], [1.287, 0.006, 23.675], [9.497, 8.091, 14.759], [2.434, 5.251, 23.252], [10.35, 3.504, 22.139], [4.32, 3.705, 17.823], [7.687, 5.256, 23.238], [3.732, 7.004, 23.624], [5.096, 7.005, 22.149], [6.333, 3.847, 17.206], [3.73, 0.004, 23.629], [2.097, 5.356, 18.919], [2.107, 8.251, 18.593], [7.23, 0.064, 15.36], [8.933, 1.755, 21.656], [10.437, 1.454, 17.992], [0.965, 5.254, 21.856], [5.094, 0.005, 22.151], [4.017, 5.2, 19.259], [7.792, 3.16, 18.618], [5.029, 10.473, 20.04], [7.596, 8.267, 17.116], [3.679, 8.759, 21.668], [7.59, 7.174, 19.62], [10.227, 7.08, 20.035], [4.765, 3.535, 20.173], [10.104, 8.608, 17.908], [6.209, 8.756, 21.855], [5.098, 3.504, 22.148], [8.792, 6.804, 16.241], [6.947, 5.827, 16.567], [6.211, 1.753, 21.862], [1.514, 6.16, 10.658], [10.352, 7.006, 22.137], [3.782, 8.914, 19.493], [8.984, 7.008, 23.607], [6.541, 0.003, 23.673], [7.686, 8.757, 23.24], [8.937, 5.257, 21.654], [6.185, 7.085, 18.102], [1.286, 3.505, 23.675], [8.982, 0.008, 23.617], [3.683, 1.752, 21.668], [4.384, 6.321, 17.372], [0.901, 10.22, 18.078], [2.603, 0.188, 19.058], [7.688, 1.754, 23.244], [10.348, 0.008, 22.141], [3.731, 3.501, 23.624], [6.698, 10.227, 17.246], [9.149, 1.785, 19.389], [6.211, 5.256, 21.854], [6.542, 3.509, 23.67], [1.289, 7.003, 23.67], [0.411, 6.537, 16.25], [8.981, 3.507, 23.61], [0.794, 6.711, 18.346], [3.683, 5.251, 21.668], [0.86, 7.049, 14.364], [0.965, 1.756, 21.859], [6.543, 7.007, 23.668], [5.18, 3.931, 15.412], [3.508, 9.196, 13.37], [4.469, 2.874, 12.954], [7.347, 6.627, 12.654], [4.15, 1.784, 19.076], [5.654, 7.002, 14.058], [6.042, 4.887, 12.231], [7.896, 0.008, 18.82], [5.185, 8.979, 17.915], [1.598, 4.205, 11.324], [9.328, 5.738, 17.969], [5.63, 1.823, 14.568], [1.97, 0.115, 13.569], [1.583, 10.493, 16.236], [5.805, 1.585, 17.242], [1.124, 3.096, 12.818], [0.9, 1.21, 12.407], [2.599, 7.748, 14.863], [8.628, 5.468, 14.508], [8.613, 9.779, 14.11], [4.159, 5.947, 15.192]]}, "structure_after_r2SCAN": {"cell_angstrom": [10.5, 10.5, 29.0], "elements": "O O Si O Si O Si O O O O Si O Si O O Si O O O O O O Si O O O O Si O O O Si Si Si O O Si O O Si O Si O O Si Si O O Si O Si Si O Si Si O O O O O O O O O O O Si O O Si Si O O Hf Hf O O O Hf Hf O O O O Hf Hf O Hf O Hf Hf O O O O O O O Hf Hf O O O O O O O O O Hf Hf O O O Hf Hf O O Hf O Hf O O O O Hf O Hf Hf O Hf Hf O O O O O Hf O Hf O O O Mg O Th Th O O O O Mg O Th O O O O Mg O O Mg Th", "tags": "00001100111011010101000000110000100001011011001110101111010001100100101011122122111212212221211121221111211112211212122221222111222112221212122111111111111111111111", "positions_angstrom": [[2.664, 7.051, 7.542], [5.564, 3.476, 8.013], [6.219, 0.589, 7.043], [2.446, 10.055, 8.953], [4.66, 4.145, 11.84], [4.917, 10.068, 12.097], [6.163, 3.412, 6.512], [1.375, 8.033, 5.509], [7.395, 9.17, 12.636], [7.198, 6.784, 10.381], [10.228, 7.123, 12.27], [8.824, 4.387, 7.33], [3.352, 5.216, 11.734], [2.256, 1.009, 14.742], [7.292, 1.156, 8.155], [10.15, 3.728, 14.932], [5.41, 6.345, 6.019], [3.941, 7.09, 9.916], [6.736, 7.254, 5.71], [9.72, 0.102, 9.409], [0.376, 8.959, 7.76], [8.032, 5.595, 8.01], [9.531, 3.603, 8.571], [0.558, 3.048, 8.593], [3.46, 4.846, 8.591], [6.916, 9.828, 6.308], [3.85, 0.667, 14.875], [8.399, 2.052, 10.534], [0.179, 8.973, 6.162], [4.008, 6.889, 5.325], [3.392, 2.081, 8.613], [5.607, 4.732, 5.695], [8.642, 4.079, 14.469], [7.649, 8.38, 6.5], [3.836, 6.4, 8.468], [9.908, 4.815, 6.19], [5.872, 1.86, 6.046], [0.194, 7.321, 10.747], [5.21, 6.528, 7.618], [0.734, 8.817, 10.41], [8.327, 1.996, 12.163], [7.77, 8.082, 8.111], [2.97, 6.731, 11.155], [1.693, 5.345, 14.259], [9.162, 8.438, 5.863], [3.307, 0.58, 7.991], [8.107, 6.825, 9.073], [9.459, 1.005, 12.753], [8.332, 3.424, 12.958], [0.934, 4.253, 6.084], [7.542, 3.476, 15.47], [4.21, 3.451, 8.877], [8.168, 0.751, 9.522], [2.066, 2.657, 14.918], [0.697, 9.772, 9.098], [6.454, 10.242, 11.839], [0.987, 2.714, 5.463], [4.709, 3.45, 10.393], [1.383, 4.032, 7.614], [1.86, 5.415, 5.451], [4.829, 0.07, 7.739], [1.073, 2.864, 10.093], [7.118, 10.302, 10.337], [2.594, 0.757, 6.536], [7.766, 3.491, 6.531], [6.87, 1.276, 12.495], [0.278, 0.039, 5.655], [2.464, 6.873, 5.922], [2.736, 7.814, 12.242], [0.528, 1.597, 7.844], [1.114, 3.793, 14.233], [1.073, 1.298, 6.314], [6.193, 5.559, 18.625], [9.738, 4.008, 19.737], [8.209, 5.433, 19.332], [2.285, 9.209, 22.953], [0.815, 9.212, 21.56], [9.652, 6.874, 9.613], [8.785, 9.22, 21.352], [2.287, 2.207, 22.952], [8.744, 9.134, 19.239], [10.074, 10.797, 19.698], [4.601, 7.539, 19.617], [1.139, 0.46, 23.374], [9.404, 8.39, 14.563], [2.286, 5.705, 22.95], [10.203, 3.958, 21.837], [4.154, 4.161, 17.532], [7.54, 5.71, 22.937], [3.584, 7.457, 23.323], [4.949, 7.459, 21.847], [6.205, 4.259, 16.976], [3.583, 0.458, 23.328], [1.946, 5.721, 18.678], [1.951, 8.633, 18.318], [7.118, 0.433, 15.194], [8.786, 2.209, 21.355], [10.275, 1.831, 17.65], [0.818, 5.707, 21.554], [4.947, 0.459, 21.85], [3.87, 5.643, 19.0], [7.624, 3.552, 18.394], [4.846, 10.934, 19.73], [7.47, 8.691, 16.923], [3.532, 9.213, 21.367], [7.441, 7.591, 19.38], [10.095, 7.536, 19.756], [4.642, 3.973, 19.875], [9.94, 8.969, 17.588], [6.061, 9.21, 21.554], [4.95, 3.958, 21.847], [8.675, 7.194, 16.069], [6.81, 6.253, 16.31], [6.063, 2.207, 21.56], [1.476, 6.26, 10.538], [10.204, 7.459, 21.836], [3.621, 9.348, 19.197], [8.836, 7.462, 23.305], [6.393, 0.457, 23.372], [7.538, 9.21, 22.939], [8.789, 5.711, 21.352], [6.04, 7.504, 17.854], [1.139, 3.959, 23.374], [8.834, 0.462, 23.316], [3.535, 2.206, 21.366], [4.237, 6.743, 17.15], [0.734, 10.586, 17.743], [2.443, 0.574, 18.685], [7.541, 2.208, 22.943], [10.201, 0.462, 21.84], [3.583, 3.954, 23.323], [6.536, 10.627, 17.056], [9.037, 2.2, 19.086], [6.063, 5.71, 21.553], [6.394, 3.962, 23.368], [1.142, 7.456, 23.368], [0.286, 6.824, 16.064], [8.834, 3.961, 23.308], [0.672, 7.088, 18.105], [3.535, 5.705, 21.367], [0.736, 7.311, 14.191], [0.817, 2.21, 21.558], [6.395, 7.461, 23.367], [5.109, 4.28, 15.17], [3.4, 9.442, 13.162], [4.227, 3.0, 12.855], [7.196, 6.83, 12.612], [3.927, 2.239, 18.789], [5.418, 7.316, 13.79], [5.94, 4.984, 12.262], [7.755, 0.441, 18.583], [5.03, 9.375, 17.654], [1.562, 4.344, 11.191], [9.171, 6.131, 17.763], [5.519, 2.143, 14.45], [1.897, 0.446, 13.246], [1.385, 10.782, 15.886], [5.607, 1.974, 16.999], [0.931, 3.381, 12.685], [0.767, 1.528, 12.087], [2.446, 8.055, 14.698], [8.571, 5.725, 14.35], [8.532, 10.089, 14.001], [3.98, 6.248, 14.993]]}, "run_times": ["melt and quench of 2 cells with the learned potential PET-MAD, 64 runs (164 atoms): 2,047 to 6,307 s each on 4 vCPUs (AMD EPYC, Intel Xeon).", "r²SCAN relaxation, 128 runs (164 atoms): 174 to 1,179 s each on 16 vCPUs (AMD EPYC, Intel Xeon).", "HSE06 single point, 4 runs (164 atoms): 700 to 747 s each on 16 vCPUs (AMD EPYC)."]}